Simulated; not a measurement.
{"formula": "K2Pd2UTe4", "space_group": "C2/m", "property": "band gap", "method": {"name": "HSE06, without phonons or spin–orbit coupling", "program": "dft", "known_error": "In our tests HSE06 left no gap in two magnets that are measured to have one of about 1 eV or more."}, "notes": ["The calculation keeps the crystal's symmetry, so it could miss a gap that needs orbitals or charges to order, or atoms to pair.", "Spin–orbit coupling, which is left out, can open a gap in a partly filled 4d or 5d shell.", "The remaining notes are on the crystal's structure and ground state.", "A partly filled 5f shell has several states in r²SCAN, and a calculation can end in one that is up to 0.1 eV per atom above the lowest, with another gap and another ranking of the magnetic orders. In our tests, r²SCAN's volumes for metals with moments on uranium ran from 4% too small to 7% too large.", "DFT can miss strong correlation in the 5f bands of uranium, so the real states at the Fermi level may be quite different.", "r²SCAN+rVV10 can give a metal moments that are too large, or that the real one lacks, and can choose the wrong order."], "caution": "The crystal's structure or ground state is in some doubt; see the notes after the results.", "structure": {"cell": {"a": 15.563, "b": 4.291, "c": 8.441, "beta": 108.87}, "sites": [["K", "4i", 0.133, 0, 0.5671], ["Pd", "4i", 0.317, 0, 0.0047], ["U", "2a", 0, 0, 0], ["Te", "4i", 0.2021, 0, 0.1904], ["Te", "4i", 0.4853, 0, 0.2476]], "relaxed_in": "r²SCAN+rVV10", "starting_structure": "a calculated one from the Alexandria database"}, "values": {"band_gap_eV": 0.0}, "ground_state": {"method": "r²SCAN+rVV10", "program": "dft", "energy_above_hull_meV_per_atom": 41, "band_gap_eV": 0.0, "band_gap_with_spin_orbit_eV": 0.0, "magnetic_order": "ferrimagnetic", "kind_of_order_is_decided_in_this_method": false}, "notes_on_the_results": {"notes": ["Neither spin has a gap at the Fermi level in HSE06.", "The remaining notes are on the crystal's structure and ground state.", "The ground state's moments on uranium are the spins alone, without the orbital moments that spin–orbit coupling brings. The real moments on uranium, and their order, may be quite different, and in many such metals they vanish.", "In its magnetic order, a distortion shifts atoms by up to 0.06 Å, which is averaged out in the structure that is given.", "Spin–orbit coupling takes the ground state's density of states at the Fermi level from 0.65 to 0.37 per eV per atom. So large a change may come from a sharp peak, and is then unreliable."]}, "run_times": {"this_property": ["HSE06 single point with band energies, 2 runs (18 atoms, 30 k-points, bands at 10 k-points, spin-polarised): 22 to 57 min each on 32 vCPUs (Intel Xeon).", "PBEsol+U single point, 3 runs (18 atoms, 6 k-points, spin-polarised): 46 s to 5.3 min each on 4 vCPUs (Intel Xeon), summing to 8.2 min.", "PBEsol+U search for the lowest filling of the orbitals (18 atoms, 6 k-points, spin-polarised, light settings): 7.0 min on 4 vCPUs (Intel Xeon).", "Together these used 43 vCPU-hours."]}}